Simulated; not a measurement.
{"formula": "C6H6CdCl2N4", "space_group": "P2_1/c", "property": "orbital make-up of the electronic states", "method": {"name": "r²SCAN+rVV10, with Löwdin's projections of the states", "program": "our DFT code", "known_error": "In our tests on 61 crystals, our DFT code and VASP agreed within 0.05 eV on a centre and 1 point on a share nine times in ten, but another choice of orbitals often changes a share by 10 to 60% of itself, and typically moves a centre by 0.1 eV, or by 0.3 for an early metal's d and 0.7 for a metal's p."}, "notes": ["Our DFT code projects the states on free atoms' orbitals, made orthogonal by Löwdin's method, and our own script averages over energy, so counts and shares are approximate.", "A shell's centre is the mean energy of the middle 80% of its filled states, over all its element's atoms, and its marks are the means around their 10% and 90% points. Its count includes its share of the bonds, so a formally empty shell has one too.", "In our tests against measurement (in arXiv:1505.05245 and arXiv:2007.11150), r²SCAN put the d states of Zn and Cd 1.6 to 3.2 eV too high.", "Energies are from the valence-band top, and states are counted down to −12 eV, or −17 for Cd 4d. A shell may have gaps between its marks, so its centre is a mean and needn't be a level. Weight in a distant band can pull a mark far out, and the centre too.", "The shares of the highest filled and the lowest empty state are means over any states that are degenerate with them. Those within 0.3 eV can differ, since a flatter band nearby can outweigh that state.", "The rest of the states lies in shells that aren't named, such as most elements' outer s, or in no orbital, as between the atoms. Most metals' empty p shells aren't projected on, so their neighbours' counts and shares take in part of that weight.", "The remaining notes are on the crystal's structure and ground state.", "The gap in r²SCAN+rVV10 is typically 20 to 30% too narrow, by our tests."], "caution": "Some of these results are doubtful; see the notes after them.", "structure": {"cell": {"a": 14.754, "b": 8.771, "c": 6.994, "beta": 97.07}, "sites": [["Cd", "4e", 0.2347, 0.1466, 0.0898], ["C", "4e", 0.0821, 0.6464, 0.4296], ["C", "4e", 0.0851, 0.6977, 0.9384], ["C", "4e", 0.2136, 0.7068, 0.5813], ["C", "4e", 0.3029, 0.6833, 0.6842], ["C", "4e", 0.4215, 0.5578, 0.8094], ["C", "4e", 0.4413, 0.7095, 0.8376], ["N", "4e", 0.1624, 0.5881, 0.5173], ["N", "4e", 0.1689, 0.6614, 0.0342], ["N", "4e", 0.3353, 0.5427, 0.7152], ["N", "4e", 0.3652, 0.7128, 0.258], ["H", "4e", 0.0274, 0.575, 0.3645], ["H", "4e", 0.0364, 0.6117, 0.8864], ["H", "4e", 0.1914, 0.5528, 0.0592], ["H", "4e", 0.3571, 0.5966, 0.257], ["H", "4e", 0.4631, 0.0405, 0.3508], ["H", "4e", 0.5011, 0.7327, 0.4063], ["Cl", "4e", 0.1301, 0.178, 0.373], ["Cl", "4e", 0.3345, 0.1417, 0.7807]], "relaxed_in": "r²SCAN+rVV10", "starting_structure": "a measured one from the Crystallography Open Database"}, "values": {"filled_shells": {"Cd 4d": {"electrons_per_atom": 10.0, "centre_eV": -7.04, "lower_mark_eV": -7.3, "upper_mark_eV": -6.0}, "C 2p": {"electrons_per_atom": 2.6, "centre_eV": -5.51, "lower_mark_eV": -10.5, "upper_mark_eV": -0.7}, "N 2p": {"electrons_per_atom": 3.7, "centre_eV": -5.57, "lower_mark_eV": -10.6, "upper_mark_eV": -1.9}, "H 1s": {"electrons_per_atom": 0.6, "centre_eV": -7.4, "lower_mark_eV": -10.9, "upper_mark_eV": -5.1}, "Cl 3p": {"electrons_per_atom": 5.7, "centre_eV": -2.01, "lower_mark_eV": -3.6, "upper_mark_eV": -1.2}}, "shares_within_0.3_eV_of_the_valence_band_top_percent": {"C 2p": 81, "N 2p": 16, "Cl 3p": 2, "the rest": 1}, "shares_within_0.3_eV_of_the_conduction_band_bottom_percent": {"N 2p": 51, "C 2p": 43, "the rest": 5}, "shares_of_the_highest_filled_state_percent": {"C 2p": 80, "N 2p": 16, "Cl 3p": 3, "the rest": 1}, "shares_of_the_lowest_empty_state_percent": {"N 2p": 49, "C 2p": 44, "the rest": 6}}, "ground_state": {"method": "r²SCAN+rVV10", "program": "our DFT code", "energy_above_hull_meV_per_atom": 156, "magnetic_order": "none"}, "notes_on_the_results": {"notes": ["What a shell has below the lowest energy that is counted, as in the 2s bands of N, O and F, is left out, so its count can be short. That limit may run through a band here, so the marks and centres of C 2p, N 2p and H 1s may depend on it."]}, "run_times": {"this_property": ["Our DFT code, r²SCAN+rVV10 single point with density of states (76 atoms, 36 k-points, 224-point k-mesh for the density of states): 3.0 min on 16 vCPUs (AMD EPYC)."]}}